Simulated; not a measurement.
{"material": "amorphous SiO₂/largely crystalline HfO₂ with an oxide layer of 75% Te and 25% Sr", "family": "dipole layers between amorphous silica and largely crystalline hafnia", "design": {"dopant": "Sr", "codopant": "Te", "share": 75}, "added_cations_1e14_per_cm2": {"Sr": 1.81, "Te": 5.44}, "method": "Learned potentials made this structure. NEP89 quenched the two films, and PET-MAD relaxed them, and then, with every mass set to 25 u, melted the middle of the stack at 5000 K, held it at 3200 K for 4.5 ps, cooled it to 1400 K in 9 ps and then to 100 K, and relaxed it. r²SCAN at 500 eV (PAW, Γ point, dipole correction) then relaxed it for up to 12 steps, towards 0.12 eV/Å. Atoms tagged 0 stayed where the potentials put them, and those tagged 2 moved as one body. The undoped stacks' and crystalline oxides' values were calculated beforehand in the DFT code, with the same PAW files. A threshold shift is the vacuum step of a blank, which is the same stack with a layer of HfO₂, less this stack's.", "check_against_measurements": "This method missed its check: for six elements, differences between mean shifts were 0.32 V off, where 0.25 was allowed and predicting no change gives 0.44. That supports a large change's direction, and not its size. The other quantities are unchecked. Measured with Sr alone, in other stacks: the most negative of five caps of unknown dose (Kirsch et al., Applied Physics Letters, 2008), whose shifts were 0.25 to 0.6 V in size (Sivasubramani et al., VLSI Symposium 2007). No measured shift was compared for Te.", "limits": "There is no silicon channel, gate metal or fixed charge, and the layer was put at the interface by hand. The potentials have no explicit long-range electrostatics. PET-MAD's energies favour large dipoles more than r²SCAN's do, so it probably exaggerates differences between layers. The slab's free faces can set its gap. The melt's height is fixed by an assumed volume for each oxide, which the added thickness mostly repeats.", "note": "This is one small glass. Its step scatters from glass to glass by 0.6 to 1.2 V, depending on the layer, so only the mean of many is a prediction. A state's shares are as the DFT code divides it among the atoms, and another division would give other shares.", "zero_of_the_shifts": "The blank only adds HfO₂ to HfO₂, which should shift nothing, yet its vacuum step lies 0.26 ± 0.05 V from that of the stack with no layer, for an unknown cause. So the zero of these shifts is unsure by about that much, and those from the blank were mostly more negative than the measured ones.", "threshold_shift_of_all_cells_V": {"mean": -0.873, "standard_error": 0.079, "cells": 127, "mean_from_the_stack_with_no_layer": -0.61}, "r2SCAN": {"vacuum_step_hafnia_less_silica_eV": -1.065, "slab_gap_eV": 3.798, "highest_filled_state_shares": {"O": 0.95, "Si": 0.0, "Hf": 0.05, "Te": 0.0, "Sr": 0.0}, "lowest_empty_state_shares": {"O": 0.44, "Si": 0.01, "Hf": 0.06, "Te": 0.49, "Sr": 0.01}, "threshold_shift_V": -0.505, "largest_force_left_eV_per_angstrom": 0.11, "dopants": {"Sr": {"effective_coordination_number": 6.28, "oxygen_bond_angstrom": 2.552, "share_of_its_oxygens_on_Si": 0.42, "share_of_its_oxygens_on_Hf": 0.42}, "Te": {"effective_coordination_number": 3.43, "oxygen_bond_angstrom": 1.932, "share_of_its_oxygens_on_Si": 0.45, "share_of_its_oxygens_on_Hf": 0.4}}, "Si_O_Si_bridges": 43, "oxygens_on_one_Si": 10, "O_O_bonds": 0}, "structure_from_the_learned_potentials": {"cell_angstrom": [10.5, 10.5, 30.0], "elements": "O Si Si O O Si Si O O Si O O O O O O Si Si O O O O O Si O O O O O Si O O Si Si Si O O O O O Si O Si O O Si O Si O O O O O O Si Si Si O Si O Si O O O O O Si Si Si O O O O O O O Hf O O Hf Hf O Hf O Hf O O Hf O O O Hf O O Hf O Hf O O Hf O O O O Hf O O O Hf Hf O O O Hf O Hf O Hf O O O Hf O Hf O Hf O O O Hf O O Hf O O Hf O Hf O O O Hf O O O O Te Sr Te Te O O Te Te O O Sr O O O O O O O O Te", "tags": "0111011010010010000011001111000001011000110100110100011000110100110110001221211212112121121222211112112222122112222121112112211212111221221121221111111111111111111111", "positions_angstrom": [[3.617, 1.126, 7.456], [0.012, 0.537, 11.841], [6.774, 1.583, 11.041], [7.586, 0.783, 9.916], [2.63, 7.328, 5.63], [7.911, 5.118, 12.453], [2.514, 1.909, 11.452], [6.095, 4.151, 5.866], [7.91, 6.569, 13.208], [1.507, 3.139, 6.252], [9.418, 0.23, 6.083], [1.874, 8.16, 10.062], [2.141, 4.634, 6.013], [0.182, 6.115, 6.075], [5.966, 2.744, 10.237], [10.441, 2.784, 5.92], [6.279, 2.517, 6.057], [1.749, 6.162, 6.406], [7.219, 9.412, 6.935], [8.988, 1.961, 8.006], [3.437, 0.806, 12.18], [5.913, 0.447, 11.805], [2.459, 2.173, 5.356], [8.832, 9.543, 7.036], [6.307, 4.714, 12.306], [4.306, 9.06, 10.795], [5.376, 6.604, 13.828], [1.474, 7.147, 12.526], [9.32, 8.074, 6.64], [2.61, 7.685, 8.725], [4.846, 8.746, 6.396], [6.202, 2.205, 7.656], [6.778, 5.261, 6.857], [6.924, 6.953, 14.444], [9.443, 6.507, 7.011], [10.115, 1.024, 10.351], [7.714, 2.342, 12.114], [1.699, 2.822, 7.847], [9.465, 6.393, 8.643], [7.808, 2.2, 5.605], [0.894, 8.116, 11.345], [8.625, 5.278, 10.99], [3.26, 8.761, 6.173], [9.948, 7.558, 10.894], [5.09, 1.649, 5.34], [9.194, 1.832, 6.381], [2.68, 1.564, 9.881], [4.534, 10.141, 11.994], [9.324, 9.931, 8.534], [0.75, 5.289, 10.516], [3.969, 6.852, 9.039], [2.619, 8.9, 7.65], [6.53, 4.688, 8.357], [1.082, 1.716, 12.207], [5.195, 5.892, 12.36], [3.077, 2.262, 8.483], [6.088, 8.315, 7.302], [6.265, 6.781, 6.812], [9.804, 6.092, 10.209], [2.839, 3.486, 11.587], [3.602, 1.123, 5.825], [9.321, 0.461, 12.916], [8.343, 5.433, 6.512], [1.749, 6.509, 8.013], [2.467, 3.052, 17.057], [0.786, 9.617, 11.905], [5.746, 3.326, 8.734], [9.014, 0.855, 9.199], [4.968, 7.771, 10.017], [5.972, 8.356, 8.935], [3.092, 10.142, 5.322], [4.138, 3.494, 8.583], [6.623, 2.765, 21.026], [0.257, 7.964, 22.654], [0.306, 9.715, 24.609], [1.316, 4.534, 19.012], [1.672, 9.713, 23.134], [4.127, 9.66, 20.756], [6.54, 4.649, 19.015], [6.921, 2.706, 23.152], [10.493, 7.922, 20.544], [5.509, 0.961, 22.664], [7.869, 2.871, 19.368], [4.074, 2.73, 20.778], [9.512, 4.457, 24.244], [9.361, 9.609, 20.67], [8.364, 9.711, 24.674], [0.007, 4.453, 20.561], [9.348, 2.778, 20.861], [8.032, 4.456, 22.866], [3.899, 7.898, 18.917], [6.921, 6.207, 23.152], [3.107, 9.711, 24.668], [8.366, 6.21, 24.674], [1.672, 2.712, 23.131], [6.639, 9.77, 20.681], [5.307, 7.982, 20.504], [0.804, 1.363, 18.789], [9.084, 4.519, 19.035], [6.924, 9.708, 23.148], [7.941, 2.579, 17.225], [6.086, 1.686, 18.834], [5.551, 2.706, 24.625], [5.505, 4.456, 22.666], [1.67, 6.213, 23.134], [2.787, 7.963, 22.85], [1.414, 6.155, 21.028], [8.035, 7.958, 22.861], [9.511, 7.959, 24.244], [5.213, 4.457, 20.566], [6.668, 6.241, 21.064], [5.506, 7.952, 22.665], [8.365, 2.706, 24.678], [9.513, 0.96, 24.243], [5.551, 6.205, 24.625], [2.666, 9.52, 19.265], [0.255, 4.462, 22.652], [5.112, 0.985, 20.51], [3.501, 0.928, 19.08], [2.638, 6.054, 17.13], [0.308, 2.712, 24.61], [2.626, 2.795, 19.242], [9.386, 6.19, 20.942], [4.254, 4.46, 24.246], [5.55, 9.709, 24.615], [2.629, 6.198, 19.362], [7.06, 1.517, 14.689], [2.789, 0.961, 22.848], [9.108, 7.768, 18.982], [4.254, 7.959, 24.246], [9.619, 9.869, 17.538], [3.853, 4.482, 18.997], [10.275, 0.968, 20.586], [2.785, 4.465, 22.85], [0.307, 6.21, 24.61], [8.03, 9.521, 19.0], [0.26, 0.966, 22.652], [4.255, 0.959, 24.245], [1.381, 9.808, 20.867], [1.389, 2.693, 20.926], [8.038, 0.959, 22.858], [7.957, 6.175, 19.499], [3.108, 2.712, 24.661], [3.108, 6.214, 24.665], [4.623, 8.325, 15.992], [8.71, 4.163, 13.484], [5.551, 9.637, 15.093], [2.965, 7.33, 14.534], [0.48, 0.518, 17.066], [1.554, 4.608, 16.476], [4.149, 6.236, 20.781], [7.01, 8.624, 14.455], [6.388, 1.622, 16.863], [1.745, 5.004, 12.247], [4.48, 9.286, 13.398], [5.64, 6.853, 11.136], [5.258, 6.247, 17.288], [6.608, 7.752, 18.916], [1.963, 9.898, 17.274], [3.568, 5.759, 12.285], [7.075, 6.289, 15.848], [2.292, 4.941, 14.748], [6.849, 10.269, 17.135], [1.379, 7.856, 19.115], [8.598, 0.982, 19.342], [8.617, 2.154, 13.824]]}, "structure_after_r2SCAN": {"cell_angstrom": [10.5, 10.5, 30.0], "elements": "O Si Si O O Si Si O O Si O O O O O O Si Si O O O O O Si O O O O O Si O O Si Si Si O O O O O Si O Si O O Si O Si O O O O O O Si Si Si O Si O Si O O O O O Si Si Si O O O O O O O Hf O O Hf Hf O Hf O Hf O O Hf O O O Hf O O Hf O Hf O O Hf O O O O Hf O O O Hf Hf O O O Hf O Hf O Hf O O O Hf O Hf O Hf O O O Hf O O Hf O O Hf O Hf O O O Hf O O O O Te Sr Te Te O O Te Te O O Sr O O O O O O O O Te", "tags": "0111011010010010000011001111000001011000110100110100011000110100110110001221211212112121121222211112112222122112222121112112211212111221221121221111111111111111111111", "positions_angstrom": [[3.617, 1.126, 7.456], [0.067, 0.6, 11.809], [6.866, 1.68, 11.044], [7.647, 0.822, 9.944], [2.63, 7.328, 5.63], [7.935, 5.266, 12.435], [2.552, 2.026, 11.456], [6.095, 4.151, 5.866], [7.961, 6.751, 13.122], [1.507, 3.139, 6.252], [9.418, 0.23, 6.083], [1.908, 8.192, 10.062], [2.141, 4.634, 6.013], [0.182, 6.115, 6.075], [5.994, 2.784, 10.237], [10.441, 2.784, 5.92], [6.279, 2.517, 6.057], [1.749, 6.162, 6.406], [7.219, 9.412, 6.935], [8.988, 1.961, 8.006], [3.514, 0.94, 12.161], [5.996, 0.567, 11.832], [2.459, 2.173, 5.356], [8.832, 9.543, 7.036], [6.332, 4.845, 12.369], [4.344, 9.175, 10.749], [5.448, 6.811, 13.838], [1.495, 7.233, 12.53], [9.32, 8.074, 6.64], [2.61, 7.685, 8.725], [4.846, 8.746, 6.396], [6.202, 2.205, 7.656], [6.778, 5.261, 6.857], [7.026, 7.223, 14.362], [9.443, 6.507, 7.011], [10.201, 1.056, 10.3], [7.838, 2.505, 12.034], [1.699, 2.822, 7.847], [9.465, 6.393, 8.643], [7.808, 2.2, 5.605], [0.913, 8.177, 11.332], [8.629, 5.364, 10.967], [3.26, 8.761, 6.173], [9.969, 7.638, 10.861], [5.09, 1.649, 5.34], [9.194, 1.832, 6.381], [2.693, 1.616, 9.899], [4.598, 10.275, 11.924], [9.324, 9.931, 8.534], [0.782, 5.383, 10.556], [3.969, 6.852, 9.039], [2.619, 8.9, 7.65], [6.53, 4.688, 8.357], [1.123, 1.783, 12.199], [5.224, 6.029, 12.407], [3.077, 2.262, 8.483], [6.088, 8.315, 7.302], [6.265, 6.781, 6.812], [9.841, 6.146, 10.21], [2.872, 3.593, 11.63], [3.602, 1.123, 5.825], [9.352, 0.569, 12.852], [8.343, 5.433, 6.512], [1.749, 6.509, 8.013], [2.57, 3.654, 16.907], [0.845, 9.684, 11.892], [5.746, 3.326, 8.734], [9.057, 0.863, 9.199], [4.953, 7.819, 10.017], [5.972, 8.356, 8.935], [3.092, 10.142, 5.322], [4.138, 3.494, 8.583], [6.789, 3.472, 20.787], [0.422, 8.685, 22.423], [0.47, 10.436, 24.378], [1.465, 5.223, 18.78], [1.836, 10.435, 22.903], [4.28, 10.352, 20.538], [6.693, 5.328, 18.805], [7.085, 3.428, 22.921], [10.646, 8.626, 20.312], [5.674, 1.683, 22.433], [8.016, 3.56, 19.11], [4.236, 3.422, 20.582], [9.677, 5.179, 24.013], [9.509, 10.301, 20.456], [8.529, 10.432, 24.443], [0.145, 5.148, 20.334], [9.491, 3.482, 20.617], [8.196, 5.178, 22.635], [4.048, 8.59, 18.7], [7.085, 6.929, 22.921], [3.272, 10.433, 24.437], [8.531, 6.932, 24.443], [1.836, 3.434, 22.9], [6.793, 10.479, 20.444], [5.469, 8.677, 20.269], [0.969, 2.034, 18.597], [9.245, 5.209, 18.782], [7.088, 10.43, 22.917], [8.024, 3.192, 16.967], [6.219, 2.384, 18.605], [5.715, 3.428, 24.394], [5.669, 5.178, 22.435], [1.835, 6.935, 22.903], [2.951, 8.685, 22.619], [1.568, 6.864, 20.79], [8.199, 8.68, 22.63], [9.675, 8.681, 24.013], [5.374, 5.147, 20.357], [6.832, 6.947, 20.83], [5.671, 8.674, 22.434], [8.53, 3.428, 24.446], [9.677, 1.682, 24.012], [5.716, 6.926, 24.394], [2.829, 10.219, 19.051], [0.419, 5.183, 22.422], [5.273, 1.671, 20.297], [3.672, 1.622, 18.87], [2.709, 6.659, 16.897], [0.472, 3.434, 24.379], [2.793, 3.467, 19.069], [9.537, 6.888, 20.703], [4.418, 5.182, 24.015], [5.714, 10.43, 24.384], [2.78, 6.911, 19.146], [7.242, 1.84, 14.607], [2.953, 1.682, 22.617], [9.279, 8.459, 18.745], [4.418, 8.681, 24.015], [9.828, 10.566, 17.338], [4.001, 5.164, 18.79], [10.405, 1.659, 20.374], [2.949, 5.187, 22.619], [0.471, 6.932, 24.38], [8.184, 10.201, 18.771], [0.424, 1.688, 22.421], [4.419, 1.681, 24.014], [1.534, 10.521, 20.636], [1.538, 3.415, 20.714], [8.202, 1.681, 22.626], [8.121, 6.871, 19.256], [3.272, 3.433, 24.43], [3.272, 6.935, 24.434], [4.749, 8.757, 15.894], [8.761, 4.339, 13.47], [5.691, 9.968, 14.911], [2.998, 7.729, 14.486], [0.663, 1.227, 16.866], [1.595, 5.176, 16.394], [4.307, 6.934, 20.549], [7.108, 8.894, 14.314], [6.504, 2.173, 16.658], [1.795, 5.131, 12.323], [4.572, 9.453, 13.34], [5.653, 6.956, 11.153], [5.378, 6.727, 17.144], [6.764, 8.434, 18.692], [2.145, 10.621, 17.052], [3.611, 5.87, 12.285], [7.256, 6.657, 15.796], [2.316, 5.356, 14.636], [6.975, 10.855, 17.025], [1.534, 8.566, 18.881], [8.75, 1.671, 19.113], [8.801, 2.349, 13.71]]}, "run_times": ["melt and quench of 2 cells with the learned potential PET-MAD, 64 runs (166 atoms): 2,461 to 4,590 s each on 4 vCPUs (AMD EPYC, Intel Xeon).", "r²SCAN relaxation, 128 runs (166 atoms): 135 to 1,340 s each on 16 vCPUs (AMD EPYC, Intel Xeon).", "HSE06 single point, 3 runs (166 atoms): 553 to 999 s each on 16 vCPUs (AMD EPYC, Intel Xeon)."]}